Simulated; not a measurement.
{"formula": "La2Ru2Al", "space_group": "Immm", "property": "orbital make-up of the electronic states", "method": {"name": "r²SCAN, with Löwdin's projections of the states", "program": "our DFT code", "known_error": "In our tests on 61 crystals, our DFT code and VASP agreed within 0.05 eV on a centre and 1 point on a share nine times in ten, but another choice of orbitals often changes a share by 10 to 60% of itself, and typically moves a centre by 0.1 eV, or by 0.3 for an early metal's d and 0.7 for a metal's p."}, "notes": ["Our DFT code projects the states on free atoms' orbitals, made orthogonal by Löwdin's method, and our own script averages over energy, so counts and shares are approximate.", "A shell's centre is the mean energy of the middle 80% of its filled states, over all its element's atoms, and its marks are the means around their 10% and 90% points. Its count includes its share of the bonds, so a formally empty shell has one too.", "Energies are from the Fermi level, and states are counted down to −12 eV, or −17 for La 5d and Al 3p. A shell may have gaps between its marks, so its centre is a mean and needn't be a level. Weight in a distant band can pull a mark far out, and the centre too.", "Densities of states are of both spins, and are converged to about 5%, except beside narrow peaks and in dips. Those at the Fermi level are averaged over about 0.1 eV, so beside a steep edge they take in its tail.", "The rest of the states lies in shells that aren't named, such as most elements' outer s, or in no orbital, as between the atoms. Most metals' empty p shells aren't projected on, so their neighbours' counts and shares take in part of that weight.", "The d shell of La is wide enough to take in part of the neighbours' states, so its weight in the filled states and at the Fermi level can be too high.", "The f shell of La is empty in the free atom, so its count is mixed in from other states, and its weight in the filled states and at the Fermi level depends much on the projection."], "values": {"filled_shells": {"La 5d": {"electrons_per_atom": 2.1, "centre_eV": -2.16, "lower_mark_eV": -4.5, "upper_mark_eV": -0.5}, "La 4f": {"electrons_per_atom": 0.2, "centre_eV": -1.53, "lower_mark_eV": -2.9, "upper_mark_eV": -0.4}, "Ru 4d": {"electrons_per_atom": 7.5, "centre_eV": -1.83, "lower_mark_eV": -3.2, "upper_mark_eV": -0.7}, "Al 3p": {"electrons_per_atom": 1.8, "centre_eV": -2.71, "lower_mark_eV": -3.9, "upper_mark_eV": -1.0}}, "states_at_the_fermi_level_per_eV_per_atom": 0.55, "mean_states_per_eV_per_atom_in_ranges_from_the_fermi_level": {"−1.5 to 0 eV": 1.06, "−0.3 to 0 eV": 0.53, "0 to 0.3 eV": 0.69, "0 to 1.5 eV": 0.82}, "shares_at_the_fermi_level_percent": {"La 5d": 33, "Ru 4d": 33, "Al 3p": 10, "La 4f": 4, "the rest": 20}, "states_at_the_fermi_level_per_eV_per_atom_of_its_element": {"La 5d": 0.45, "La 4f": 0.055, "Ru 4d": 0.45, "Al 3p": 0.28}}, "structure": {"cell": {"a": 4, "b": 6.147, "c": 8.923}, "sites": [["La", "4i", 0, 0, 0.3034], ["Ru", "4g", 0, 0.2527, 0], ["Al", "2b", 0, 0.5, 0.5]], "relaxed_in": "r²SCAN", "starting_structure": "a calculated one from the Alexandria database"}, "ground_state": {"method": "r²SCAN", "program": "our DFT code", "energy_above_hull_meV_per_atom": 76, "magnetic_order": "none"}, "notes_on_the_results": {"notes": ["Within 1.5 eV of the Fermi level the density of states, per eV and atom and averaged over about 0.1 eV, is highest (1.67) at −1.40 eV. Within 1.5 eV of the Fermi level it is lowest (0.52) at −0.20 eV.", "The remaining notes are on the crystal's structure and ground state.", "Another structure of this formula, one built by analogy with a form of Ce₂Ru₂Al, in space group Cmce, lies 46 meV per atom below the crystal."]}, "run_times": {"this_property": ["Our DFT code, r²SCAN single point with density of states (5 atoms, 11×11×11 k-mesh, 20×20×20 k-mesh for the density of states): 30 s on 16 vCPUs (Intel Xeon)."]}}